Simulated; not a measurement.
{"what": "Modifying a surface, as before an etch: added HF, on a rearranged form of α-cristobalite SiO₂(101) with NH₂", "coverage": "4 HF molecules in the cell, which is 2.5 per nm², or 1 for each (1×1) cell of the unreconstructed face", "series": "The coverage changes, through 1, 2, 4, 6 and 8 in the cell.", "method": "Plane-wave PAW DFT in our DFT code, with a smooth cutoff centred on 570 eV, a Γ-centred 2×2 mesh, a dipole correction, and Gaussian smearing of 0.02 eV, extrapolated to zero. Slabs and gases were relaxed in r²SCAN+rVV10. RPBE, rev-vdW-DF2 and HSE06 are single points on the r²SCAN+rVV10 structures and lattice, and of those only rev-vdW-DF2 has dispersion. The cell keeps the untreated lattice, so a modified layer can be strained. Energies have no zero-point, thermal or spin–orbit terms, and none is a barrier. Each slab's energy had a search for lower electronic states, spin-polarised ones included (a lighter one in HSE06). Each gas is the lowest of a few shapes, in each functional's own lowest spin, which needn't be the measured ground state.", "starting_surface": "H₂₄N₈O₅₆Si₃₂, over 163.2 Å². The slab was cut from the bulk crystal, with two sheets of tetrahedra. Its lowest layers are held at the bulk's places, and their cut bonds are capped with H. Its top was annealed with the learned potential PET-MAD-S 1.6, and r²SCAN+rVV10 then chose among several forms. Its top sheet keeps the crystal's tilts. In r²SCAN+rVV10 another pattern of tilts is lower, by 9 meV for each NH₂. All that, and any count in its name, describes the surface as it was first made. A further search with nothing added, on learned potentials and then in DFT, found a rearranged form, which is the start here. Its energy against the first, in eV a cell, is -0.12 in r²SCAN+rVV10, +0.04 in RPBE and -0.10 in rev-vdW-DF2. Back bonds broken: none. New ones: none. A real surface needn't have this form.", "search": "Basin hopping with short anneals, on the learned potentials PET-MAD-XS and PET-MAD-S (1.6), which have no spin, tried 10,437 structures, with the added atoms on the surface, in its bonds and beneath it. The lowest from a search that began on the surface as it was first made was a start and a candidate too. The lowest structures at a neighbouring coverage (after a further search) and with other added elements were also tried here, first on a learned potential. The surface's own atoms could move, but none was added or lost. A structure didn't count if a molecule had come off (but for a hydride that hydrogen bonds hold), if two like added atoms had bonded, if one lay among the held atoms, or if it stood over 6 Å above the starting top. DFT calculated 18 of them and relaxed 7, with PET-MAD-S choosing the optimiser's steps. The lowest in this cell needn't be the real surface's form, nor one that it can reach.", "known_errors": "This surface's values haven't been checked against measurements. On elemental metals, r²SCAN+rVV10 overbound 14 measured adatoms by a mean 12% of their bonds (0.41 eV), and RPBE erred by 5%. Against nine measured enthalpies of reactions among main-group gases, the bare electronic energies were off by a mean 2% (0.16 eV) in r²SCAN+rVV10, 8% in RPBE, 5% in rev-vdW-DF2 and 2% in HSE06. Against four of tungsten's fluorides, which also lack spin–orbit coupling, r²SCAN+rVV10 overbound by a mean 7% (0.9 eV). Removal energies haven't been checked against measurements, and aren't etch rates. They can jump by several eV between coverages, with how well the hole heals. Of about 1,600 whose remaining atoms another calculation also reached, a fifth were over 10% lower with the rest in its lowest known form. RPBE's removal energies can be far below the others'. In one test each on Si, TiN and HfO₂, relaxing the slabs in RPBE at its own volume raised them by 1, 5 and 19% (up to 0.65 eV), which closed under a fifth of that difference. A second search, twice as hard and from another seed, ended over 0.05 eV a cell above or below the first in 3 of 78 plain overlayers, and in 33 of 76 rebuilt layers. Those 33 differed by a median 3% of the mean reaction energy (0.04 eV), and four by over 10%. On the same structures and one k-point, VASP differed from our DFT code by a mean 0.7% in both 173 reaction energies (0.01 eV) and 100 removal energies (0.03 eV).", "lowest_structure_in_r²SCAN+rVV10": "The added atoms lie on the surface, and break none of its back bonds. Still whole: 0 of the 4 HF. Formed, and still on the surface: 4 NH₃.", "reaction_energies_eV (negative is downhill)": [{"reaction": "HF(g) → HF(surface, split or whole)", "mean_from_the_starting_surface": {"r²SCAN+rVV10": -1.28, "RPBE": -1.04, "rev-vdW-DF2": -1.18, "HSE06": -1.13}, "methods_on_its_sign": "they agree", "mean_from_2_to_4_in_the_cell": {"r²SCAN+rVV10": -1.36, "RPBE": -1.06, "rev-vdW-DF2": -1.26, "HSE06": -1.2}}], "taking_off_an_atom": {"about": "The energy to take one atom of the surface into the gas, alone or with ligands from within 5 Å. PET-MAD-S ranked up to 12 unlike atoms that have enough within that reach, mostly with only their own and the nearest others, and DFT relaxed what the easiest of those left behind. That had no further search, so each value is an upper bound on its reaction's energy in this cell. A lone atom was taken from a modified site. Bonds and moves are net changes, since a like atom can drop into the hole. Only these products were tried.", "from_this_surface": [{"leaves_as": "H₂O(g)", "its_unpaired_electrons_in_r²SCAN+rVV10": 0, "energy_eV": {"r²SCAN+rVV10": 5.57, "RPBE": 4.68, "rev-vdW-DF2": 5.11, "HSE06": 5.14}, "methods_on_the_sign": "they agree", "bonds_cut": {"Si–O": 2, "N–H": 2}, "net_bonds_gained_by_the_rest": {"Si–Si": 1, "N–N": 1}, "its_ligands": "It had none of its 2 ligands, and took 2 from other atoms.", "atoms_tried": 3, "largest_move_of_the_rest_Å": 2.74}]}, "the_modified_layer": {"about": "All in r²SCAN+rVV10, as means over each group. For the surface's own atoms, two numbers are the values before and after the modification. Bonds are judged by distance. A back bond joins two of the starting surface's atoms, other than H and terminal groups, and counts as broken once it's 25% longer or another atom has gone into it. ICOHP (more negative for a stronger covalent bond, and not a bond energy) and the bond order ICOBI come from our DFT code's own, still provisional projection, and compare only between bonds of the same elements. Bader's charges are left out where their basins are in doubt. Löwdin's depend on the projection, and show only trends.", "added_atoms": [{"atoms": "4 F, bonded to 1 Si", "height_over_those_Å": 1.45, "Bader_charge_e": -0.87, "Löwdin_charge_e": -0.49, "F–Si": {"length_Å": 1.582, "ICOHP_eV": -8.98, "ICOBI": 0.66}}, {"atoms": "4 H, bonded to 1 N", "height_over_those_Å": -0.28, "Bader_charge_e": 0.37, "Löwdin_charge_e": 0.32, "H–N": {"length_Å": 1.014, "ICOHP_eV": -8.98, "ICOBI": 0.89}}], "lowest_and_highest_added_atom_over_the_starting_top_Å": [-0.93, -0.08], "mean_distance_to_the_nearest_like_added_atom_Å": {"H": 4.89, "F": 4.89}, "the_surface's_atoms": [{"atoms": "4 N, bonded to 1 H of the added atoms", "rise_Å": 1.08, "Bader_charge_e": [-1.61, -1.11], "change_of_Löwdin_charge_e": 0.12}, {"atoms": "4 Si, bonded to 1 F of the added atoms", "rise_Å": -0.03, "Bader_charge_e": [3.33, 3.37], "change_of_Löwdin_charge_e": 0.13, "back_bonds_an_atom": {"before": 3.0, "kept": 3.0}, "kept_back_bonds": {"to": "O", "length_Å": [1.623, 1.607], "ICOHP_eV": [-8.87, -9.18], "ICOBI": [0.744, 0.774]}}], "broken_back_bonds_in_the_cell": 0, "held_by_hydrogen_bonds_alone": {"NH₃": 4}}, "levels_eV": {"about": "The edges are the highest filled and lowest empty levels on the mesh, from the vacuum over the top face. The whole slab's are often states of its untreated back, so the upper half's take only levels with a third or more of their weight above about the starting slab's middle, and can jump by 1 eV or more as a level crosses that share. They are a thin slab's, which may be surface states, and aren't the bulk's ionisation energy or electron affinity.", "edges": {"r²SCAN+rVV10": {"before": {"whole_slab": [-5.96, -0.47], "upper_half": [-5.96, -0.47]}, "after": {"whole_slab": [-6.1, -0.87], "upper_half": [-6.1, -0.87]}}, "HSE06": {"before": {"whole_slab": [-6.72, -0.58], "upper_half": [-6.72, -0.58]}, "after": {"whole_slab": [-6.87, -0.8], "upper_half": [-6.87, -0.8]}}}, "rise_of_the_vacuum_level_over_the_held_atoms'_potential": {"r²SCAN+rVV10": 0.87, "RPBE": 0.85, "rev-vdW-DF2": 0.85, "HSE06": 0.91}}, "other_structures": {"others_that_r²SCAN+rVV10_relaxed_to_within_0.01_to_0.2_eV_a_cell": 2, "some_with_other_sites_or_bonds (which needn't be the next lowest)": [{"r²SCAN+rVV10_energy_above_this_one_eV_a_cell": 1.1, "added_atoms": "4 F bonded to 1 Si; 3 H bonded to 1 N; 1 H bonded to 1 O. Broken bonds of the surface's own: 1."}]}, "structure": {"about": "Relaxed in r²SCAN+rVV10, in Cartesian Å, and without its 56 deepest atoms.", "cell": [[12.857, 0.0, 0.0], [-2.052, 12.692, 0.0], [0.0, 0.0, 29.0]], "added": ["H 1.80 7.62 11.06", "H 10.92 10.80 11.06", "H 9.25 1.28 11.05", "H 5.52 4.45 11.05", "F 3.28 2.18 10.20", "F 8.68 8.52 10.20", "F -0.45 5.35 10.20", "F 4.96 11.70 10.20"], "others": ["H -1.32 11.57 12.35", "H 2.41 8.39 12.35", "H 6.13 5.22 12.35", "H 9.87 2.04 12.35", "N -1.30 11.54 11.34", "N 2.43 8.36 11.34", "N 6.15 5.19 11.34", "N 9.88 2.02 11.34", "H 5.74 6.07 11.01", "H 9.47 2.89 11.01", "H -1.71 12.41 11.01", "H 2.01 9.23 11.01", "H 0.45 11.33 10.49", "H 7.91 4.98 10.49", "H 11.64 1.81 10.48", "H 4.18 8.16 10.48", "H 2.10 11.69 10.32", "H 9.55 5.35 10.31", "H 0.43 2.17 10.31", "H 5.83 8.52 10.31", "N 8.78 4.79 9.98", "N 1.33 11.13 9.98", "N 5.06 7.96 9.98", "N 12.51 1.61 9.98", "O 8.45 0.60 8.83", "O 4.73 3.77 8.83", "O 10.13 10.12 8.83", "O 1.00 6.94 8.83", "Si 5.14 12.30 8.76", "Si 3.46 2.79 8.76", "Si 8.86 9.13 8.76", "Si -0.27 5.96 8.76", "O 11.24 6.76 8.41", "O 5.84 0.42 8.41", "O 7.52 9.94 8.41", "O 2.11 3.59 8.41", "Si 8.72 4.24 8.39", "Si 1.27 10.58 8.39", "Si 5.00 7.41 8.39", "Si 12.45 1.07 8.39", "O 9.62 2.90 8.18", "O 2.17 9.25 8.18", "O 5.90 6.07 8.18", "O -1.56 12.42 8.18", "O 10.93 0.65 7.99", "O 3.48 7.00 7.99", "O 7.21 3.82 7.99", "O -0.25 10.17 7.99", "Si 9.49 1.34 7.82", "Si 5.76 4.51 7.82", "Si 2.03 7.69 7.82", "Si -1.69 10.86 7.82", "O 3.65 1.59 7.69", "O 9.05 7.94 7.69", "O 5.32 11.11 7.69", "O -0.08 4.77 7.69", "O 9.30 5.32 7.31", "O 1.84 11.66 7.31", "O 5.57 8.49 7.31", "O 0.17 2.14 7.31", "Si 10.06 6.73 7.30", "Si 4.65 0.39 7.30", "Si 6.33 9.91 7.30", "Si 0.93 3.56 7.30"]}, "second_code": {"method": "r²SCAN+rVV10 single points on the same structures, in our DFT code and in VASP (600 eV), in eV. Both use one k-point, so they compare the codes and aren't converged values.", "HF(g) → HF(surface, split or whole)": {"our DFT code": -1.28, "VASP": -1.26}, "taking off H₂O(g)": {"our DFT code": 5.57, "VASP": 5.55}}, "run_times": ["r²SCAN+rVV10 relaxation of the starting surface in our DFT code, with other functionals' single points, 2 runs (120 atoms): 847 to 1,599 s each on 16 vCPUs (AMD EPYC 9755, Intel Xeon).", "r²SCAN+rVV10 relaxations of a gas in our DFT code, with other functionals' single points, 2 runs (2 to 3 atoms): 800 to 1,851 s each on 8 vCPUs (AMD EPYC).", "relaxations with the treatment undone, on the learned potential PET-MAD-S (1.6): 53 s on 16 vCPUs (AMD EPYC 9755).", "HSE06 single points in our DFT code, from r²SCAN+rVV10's states, 2 runs (120 to 128 atoms): 45 to 76 s each on one H100.", "basin hopping on the learned potentials PET-MAD-XS and PET-MAD-S (1.6), 6 runs (128 atoms): 1,872 to 2,724 s each on 16 vCPUs (AMD EPYC, Intel Xeon).", "r²SCAN+rVV10 relaxations of a coverage's candidates in our DFT code, with other functionals' single points (128 atoms): 2,636 s on 16 vCPUs (AMD EPYC).", "relaxations with a learned potential, and not DFT, 3 runs (128 atoms): 1 to 7 s each on one shared H100.", "r²SCAN+rVV10 relaxations of the surfaces that products leave behind, in our DFT code, with other functionals' single points (125 atoms): 604 s on 16 vCPUs (AMD EPYC).", "single point with r²SCAN+rVV10 in our DFT code, 3 runs (120 to 128 atoms): 71 to 110 s each on 16 vCPUs (Intel Xeon, Intel Xeon 6975P-C)."]}